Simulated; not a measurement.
{"formula": "Hg3Se2Br2", "space_group": "C2/m", "property": "relaxed structure and ground state", "method": {"name": "PBE", "program": "VASP 6.6.1", "in_general": "The crystal is relaxed with density functional theory in VASP, a plane-wave PAW code, using PBE, a GGA functional, with spin. DFT starts from a learned potential's guess (PET-MAD or PET-OMat) where that lies near the starting structure, and from the starting structure too where the guess goes far. A few collinear magnetic orders are tried wherever a moment survives, and the relaxation keeps the starting symmetry unless such an order lowers it. All this is at 0 K, for perfectly ordered crystals, without zero-point energy, spin–orbit coupling, a Hubbard U or long-range dispersion forces. VASP gives the energies, forces and stresses, and our own optimiser moves the atoms and the cell, with the stress corrected for the finite cutoff."}, "values": {"volume_Å3_per_atom": 32.2, "density_g_per_cm3": 6.77, "formation_energy_eV_per_atom": -0.372, "band_gap_eV": 1.49, "least_direct_gap_eV": 1.54, "magnetic_order": "none"}, "structure": {"cell": {"a": 19.104, "b": 9.659, "c": 9.774, "beta": 90.51}, "sites": [["Hg", "4e", 0.25, 0.25, 0], ["Hg", "4g", 0, 0.2127, 0], ["Hg", "4i", 0.2238, 0, 0.2954], ["Hg", "4i", 0.4678, 0, 0.7495], ["Hg", "8j", 0.1226, 0.2487, 0.7], ["Se", "8j", 0.0095, 0.2379, 0.2593], ["Se", "8j", 0.2445, 0.2604, 0.2592], ["Br", "4i", 0.123, 0, 0.5078], ["Br", "4i", 0.1247, 0, 1], ["Br", "4i", 0.3747, 0, 0.4893], ["Br", "4i", 0.3745, 0, -0.0083]], "relaxed_in": "PBE", "starting_structure": "a measured one from the Crystallography Open Database", "before_relaxation": {"space_group": "C2/m", "cell": {"a": 17.529, "b": 9.408, "c": 9.775, "beta": 90.49}, "sites": [["Hg", "4e", 0.25, 0.25, 0], ["Hg", "4g", 0, 0.2354, 0], ["Hg", "4i", 0.227, 0, 0.2855], ["Hg", "4i", 0.4751, 0, 0.7295], ["Hg", "8j", 0.124, 0.2236, 0.7012], ["Se", "8j", 0.0182, 0.2355, 0.2549], ["Se", "8j", 0.2347, 0.264, 0.254], ["Br", "4i", 0.1176, 0, 0.51], ["Br", "4i", 0.1259, 0, 0.9776], ["Br", "4i", 0.3757, 0, 0.4783], ["Br", "4i", 0.3769, 0, 0.025]]}}, "measured": ["Measured at an unlisted temperature: a = 17.529 Å, b = 9.408 Å, c = 9.775 Å and β = 90.49° (Journal of Alloys and Compounds 365, 121, 2004; COD 1532891). The relaxed volume is 11.9% larger. In the measured cell, the relaxed fractional coordinates put the farthest atom 0.33 Å from its measured place. One Hg atom's nearest Br in the measured crystal lies at 2.93 Å, and in the relaxed one those two lie 2.84 Å apart. Either the calculation or the measurement may be at fault, since published coordinates are often much less sure than the cell."], "notes_on_the_results": {"notes": ["Relaxed Hg₃Se₂Br₂: space group C2/m, 28 atoms in the primitive cell, 32.20 Å³ per atom, 6.77 g/cm³", "Neighbours: Hg1 has 2 Se at 2.54 Å (180° apart) and 4 Br (2 at 3.39 and 2 at 3.40 Å). Hg2, Hg4 and Hg5 have 2 Se at 2.55 to 2.57 Å (160 to 169° apart) and 2 Br at 2.98 to 3.15 Å [HgSe₂Br₂, with angles of 91 to 169°; more Br from 3.67 Å]. Hg3 has 2 Se at 2.57 Å (156° apart) and 3 Br (1 at 2.84 and 2 at 3.44 Å). Se1 and Se2 have 3 Hg at 2.54 to 2.57 Å. Br1 has 3 Hg (1 at 2.84 and 2 at 3.05 Å). Br2 has 5 Hg (2 at 3.15, 2 at 3.40 and 1 at 3.44 Å). Br3 has 4 Hg (2 at 3.05, 1 at 3.09 and 1 at 3.44 Å). Br4 has 3 Hg (1 at 2.98 and 2 at 3.39 Å). The shortest Hg–Hg distance is 3.75 Å.", "Formation energy: −0.372 eV per atom, from simple cubic Hg (space group Pm-3m, not its usual form), trigonal Se (space group P3_121) and solid Br₂ (space group Cmce).", "Magnetism: no moments survive from a start with parallel spins.", "Band gap (PBE): 1.49 eV, indirect, from the zone-boundary point k = (1, 0, 0) to Γ. The least direct gap is 1.54 eV, at Γ. Here k is in the reciprocal axes of the conventional cell."]}, "run_times": {"this_calculation": ["VASP, PBE single point (28 atoms, 6 k-points, spin-polarised, light settings): 2.7 min on 32 vCPUs (Intel Xeon).", "The learned potential PET-OMat, finite-difference Hessian to precondition DFT's relaxation, 3 runs (28 atoms): 10 to 12 s each on 4 vCPUs (AMD EPYC), summing to 33 s.", "VASP, PBE relaxation, 3 runs (28 atoms): from 5.8 min (6 k-points, 3 steps) to 19 min (6 k-points, 10 steps) on 32 vCPUs (AMD EPYC), summing to 40 min.", "VASP, PBE single point with band energies (28 atoms, 18 k-points, bands at 61 k-points): 19 min on 32 vCPUs (AMD EPYC).", "Together these used 33 vCPU-hours."]}}